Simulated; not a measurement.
{"formula": "Al2AsP", "space_group": "P-4m2", "property": "Seebeck coefficient against doping and temperature", "of": {"carriers": "holes"}, "method": {"name": "Boltzmann equation at a constant relaxation time, on r²SCAN's bands with spin–orbit coupling", "program": "The DFT code and BoltzTraP2 26.3.1", "known_error": "In our only tests with gaps over 1 eV in r²SCAN, on three oxides and TiCoSb, whose gaps reach 2.2 eV, it fell short of all 14 measured coefficients, typically by a third."}, "notes": ["BoltzTraP2 interpolated the bands from 273 k-points that symmetry leaves distinct, and misses further points near the edges by about 1 meV.", "Each mass is that of one parabolic band with as many holes and the same conductivity or Seebeck coefficient.", "The values without an axis are for grains of all orientations side by side.", "While one sign of carrier conducts, the coefficient depends on how the relaxation time changes with energy, and not on its length. The second set of values has scattering in proportion to the density of states, which in doped crystals missed measurements by more, nearly always falling short, and sometimes had the wrong sign.", "Doping only moves the Fermi level in the static crystal's bands, which is crude at 10²¹ per cm³. Phonon drag and polarons are left out, and whether the crystal can be so doped or so heated isn't calculated.", "The remaining notes are on the crystal's structure and ground state.", "The gap in r²SCAN is typically 20 to 30% too narrow, by our tests."], "caution": "Some of these results are doubtful; see the notes after them.", "structure": {"cell": {"a": 3.943, "c": 5.578}, "sites": [["Al", "2g", 0, 0.5, 0.2581], ["As", "1a", 0, 0, 0], ["P", "1c", 0.5, 0.5, 0.5]], "relaxed_in": "r²SCAN", "starting_structure": "a calculated one, made by putting other elements into a structure from the Materials Project or the Crystallography Open Database and relaxing it with the learned potential PET-OMat"}, "values": {"net_doping_per_cm3": [1e+18, 1e+19, 1e+20, 1e+21], "seebeck_coefficient_microvolt_per_K": {"300 K": [520, 328, 164, 59], "600 K": [646, 449, 261, 110], "900 K": [714, 516, 322, 151]}, "seebeck_coefficient_with_scattering_by_density_of_states_microvolt_per_K": {"300 K": [395, 213, 91, 32], "600 K": [542, 347, 175, 65], "900 K": [621, 425, 238, 95]}, "seebeck_coefficient_by_axis_microvolt_per_K": {"a": {"300 K": [517, 326, 163, 58], "600 K": [645, 448, 260, 110], "900 K": [714, 516, 322, 152]}, "c": {"300 K": [525, 332, 164, 60], "600 K": [649, 451, 263, 110], "900 K": [715, 517, 322, 149]}}, "conductivity_over_relaxation_time_1e18_per_ohm_m_s": {"300 K": [0.042, 0.42, 4.1, 40], "600 K": [0.041, 0.41, 4.1, 40], "900 K": [0.04, 0.4, 4.0, 39]}, "conductivity_over_relaxation_time_by_axis_1e18_per_ohm_m_s": {"a": {"300 K": [0.044, 0.44, 4.3, 41], "600 K": [0.042, 0.42, 4.2, 41], "900 K": [0.041, 0.41, 4.1, 40]}, "c": {"300 K": [0.038, 0.38, 3.8, 38], "600 K": [0.038, 0.38, 3.8, 38], "900 K": [0.038, 0.38, 3.8, 37]}}, "undoped_seebeck_coefficient_microvolt_per_K": {"900 K": -253}, "undoped_seebeck_coefficient_with_scattering_by_density_of_states_microvolt_per_K": {"900 K": -802}, "undoped_seebeck_coefficient_by_axis_microvolt_per_K": {"a": {"900 K": -166}, "c": {"900 K": -390}}, "undoped_conductivity_over_relaxation_time_1e18_per_ohm_m_s": {"900 K": 0.00045}, "undoped_conductivity_over_relaxation_time_by_axis_1e18_per_ohm_m_s": {"a": {"900 K": 0.00042}, "c": {"900 K": 0.00053}}, "undoped_carriers_of_each_sign_per_cm3": {"900 K": 3900000000000000.0}, "fermi_level_below_the_valence_band_top_eV": {"300 K": [-0.07, -0.01, 0.07, 0.24], "600 K": [-0.23, -0.11, 0.02, 0.23], "900 K": [-0.41, -0.23, -0.04, 0.2]}, "conductivity_mass_in_electron_masses": {"300 K": [0.66, 0.67, 0.68, 0.71], "600 K": [0.69, 0.69, 0.69, 0.71], "900 K": [0.7, 0.7, 0.7, 0.72]}, "seebeck_mass_in_electron_masses": {"300 K": [1.2, 1.3, 1.5, 2.0], "600 K": [1.6, 1.6, 1.7, 2.0], "900 K": [1.8, 1.8, 1.9, 2.0]}, "highest_power_factor_over_relaxation_time_1e10_W_per_m_K2_s": {"300 K": 14, "600 K": 48, "900 K": 89}, "doping_at_that_power_factor_per_cm3": {"300 K": 6e+20, "600 K": 1e+21, "900 K": 1e+21}, "seebeck_coefficient_at_that_power_factor_microvolt_per_K": {"300 K": 76, "600 K": 110, "900 K": 151}, "with_a_coefficient_of_at_least_100_microvolt_per_K": {"highest_power_factor_over_relaxation_time_1e10_W_per_m_K2_s": {"300 K": 14}, "doping_at_that_power_factor_per_cm3": {"300 K": 3e+20}, "seebeck_coefficient_at_that_power_factor_microvolt_per_K": {"300 K": 101}}, "gap_of_these_bands_eV": 1.53}, "ground_state": {"method": "r²SCAN", "program": "dft", "energy_above_hull_meV_per_atom": 7, "magnetic_order": "none"}, "notes_on_the_results": {"notes": ["The bands have a gap of 1.53 eV, against a gap of 1.59 eV without spin–orbit coupling.", "Within 0.3 eV of their top, the valence bands have maxima at Γ (one valley), at Γ (one valley, 0.03 eV lower) and at Γ (one valley, 0.21 eV lower).", "The undoped values hang on the gap, and the coefficient above all on the assumption that electrons and holes have the same relaxation time. At 900 K they hold only for a perfect crystal, since a real one's defects can outnumber so few carriers. At 900 K the coefficient can be tens of μV/K off, since the sums count no state over 18 kT from the Fermi level. At 300 and 600 K the gap is too wide for the sums to give them.", "The highest power factor is sought among the dopings of 10¹⁷ to 10²¹ per cm³ that give the coefficient the carriers' own sign, and leave the Fermi level within 0.5 eV of the gap. At 600 and 900 K it is still rising at one of those limits. At 300 K its coefficient is under 100 μV/K in size, so the carriers' own conduction of heat would leave a poor thermoelectric."]}, "run_times": {"this_property": ["r²SCAN+SOC single point with band energies (4 atoms, 96 k-points, bands at 60 k-points): 11 s on 4 vCPUs (AMD EPYC).", "r²SCAN+SOC single point with band energies, 2 runs (4 atoms, 96 k-points): 7 s (bands at 121 k-points) and 8 s (bands at 128 k-points) on 16 vCPUs (AMD EPYC).", "BoltzTraP2, band interpolation and Boltzmann transport (4 atoms, 14 bands, 273 irreducible k-points): 8 s on 4 vCPUs (AMD EPYC).", "BoltzTraP2, band interpolation and search for valleys (4 atoms, 14 bands, 273 irreducible k-points): 5 s on 4 vCPUs (AMD EPYC).", "Together these used 5.6 vCPU-minutes."]}}